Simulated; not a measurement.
{"material": "amorphous SiO₂/largely crystalline HfO₂ with an oxide layer of Po", "family": "dipole layers between amorphous silica and largely crystalline hafnia", "design": {"dopant": "Po", "codopant": null, "share": 50}, "added_cations_1e14_per_cm2": {"Po": 7.26}, "method": "Learned potentials made this structure. NEP89 quenched the two films, and PET-MAD relaxed them, and then, with every mass set to 25 u, melted the middle of the stack at 5000 K, held it at 3200 K for 4.5 ps, cooled it to 1400 K in 9 ps and then to 100 K, and relaxed it. r²SCAN at 500 eV (PAW, Γ point, dipole correction) then relaxed it for up to 12 steps, towards 0.12 eV/Å. Atoms tagged 0 stayed where the potentials put them, and those tagged 2 moved as one body. The undoped stacks' and crystalline oxides' values were calculated beforehand in the DFT code, with the same PAW files. A threshold shift is the vacuum step of a blank, which is the same stack with a layer of HfO₂, less this stack's.", "check_against_measurements": "This method missed its check: for six elements, differences between mean shifts were 0.32 V off, where 0.25 was allowed and predicting no change gives 0.44. That supports a large change's direction, and not its size. The other quantities are unchecked. No measured shift was compared for Po.", "limits": "There is no silicon channel, gate metal or fixed charge, and the layer was put at the interface by hand. The potentials have no explicit long-range electrostatics. PET-MAD's energies favour large dipoles more than r²SCAN's do, so it probably exaggerates differences between layers. The slab's free faces can set its gap. The melt's height is fixed by an assumed volume for each oxide, which the added thickness mostly repeats.", "note": "This is one small glass. Its step scatters from glass to glass by 0.6 to 1.2 V, depending on the layer, so only the mean of many is a prediction. A state's shares are as the DFT code divides it among the atoms, and another division would give other shares.", "zero_of_the_shifts": "The blank only adds HfO₂ to HfO₂, which should shift nothing, yet its vacuum step lies 0.26 ± 0.05 V from that of the stack with no layer, for an unknown cause. So the zero of these shifts is unsure by about that much, and those from the blank were mostly more negative than the measured ones.", "threshold_shift_of_all_cells_V": {"mean": -0.785, "standard_error": 0.059, "cells": 126, "mean_from_the_stack_with_no_layer": -0.517}, "r2SCAN": {"vacuum_step_hafnia_less_silica_eV": -0.859, "slab_gap_eV": 3.303, "highest_filled_state_shares": {"O": 0.96, "Si": 0.0, "Hf": 0.04, "Po": 0.0}, "lowest_empty_state_shares": {"O": 0.45, "Si": 0.0, "Hf": 0.04, "Po": 0.5}, "threshold_shift_V": -0.786, "largest_force_left_eV_per_angstrom": 0.655, "dopants": {"Po": {"effective_coordination_number": 3.74, "oxygen_bond_angstrom": 2.085, "share_of_its_oxygens_on_Si": 0.16, "share_of_its_oxygens_on_Hf": 0.64}}, "Si_O_Si_bridges": 46, "oxygens_on_one_Si": 4, "O_O_bonds": 0}, "structure_from_the_learned_potentials": {"cell_angstrom": [10.5, 10.5, 29.0], "elements": "O Si Si O O Si Si O O Si O O Si O O O O O Si O O O O O O O O O Si O O Si O O O Si Si O O O Si O O O Si O O Si O O Si Si Si O Si O O O O Si O O Si Si Si O Si Si O O O O O O Hf O Hf Hf O O O O Hf Hf O Hf O O O O O O Hf Hf O O Hf Hf O O Hf O O Hf Hf O O O O Hf Hf O O Hf O O Hf O O O O O Hf O O Hf O Hf O Hf O O O O Hf O O O Hf O O O O Hf O O Po O Po O Po Po O O Po Po O O O O Po O O O O O O Po", "tags": "011101000001011010001111010101010000000011110111101000111001010111011001112211222121221112221211221122122221111211211122121212111222221211221121111111111111111111111111", "positions_angstrom": [[0.079, 10.281, 7.447], [9.429, 3.551, 10.272], [7.217, 5.614, 10.339], [0.44, 3.731, 9.586], [1.404, 2.57, 7.243], [6.782, 3.16, 8.882], [5.028, 10.358, 6.811], [2.867, 2.865, 5.133], [10.083, 4.404, 7.466], [9.795, 4.608, 5.855], [2.537, 8.238, 8.215], [8.295, 2.829, 9.389], [1.362, 2.436, 5.621], [9.06, 8.355, 11.378], [4.612, 0.204, 10.801], [9.0, 10.304, 5.288], [7.684, 6.978, 9.646], [5.268, 10.115, 8.39], [1.043, 3.939, 8.043], [8.203, 4.44, 5.504], [8.673, 9.168, 8.879], [5.902, 6.015, 11.264], [1.724, 1.571, 11.346], [0.665, 8.983, 9.908], [4.459, 1.349, 6.507], [2.658, 6.959, 15.542], [0.972, 0.906, 5.231], [4.569, 8.061, 10.098], [0.024, 10.211, 5.809], [0.921, 5.236, 12.292], [4.045, 9.175, 6.278], [5.221, 1.703, 11.135], [6.815, 3.069, 7.287], [0.403, 8.743, 5.288], [2.076, 5.134, 7.648], [9.358, 0.05, 8.499], [3.682, 5.298, 7.87], [0.218, 3.483, 5.094], [10.279, 6.094, 5.405], [7.656, 1.917, 5.168], [4.458, 6.518, 10.627], [4.46, 3.75, 20.146], [8.596, 4.862, 10.918], [4.03, 2.341, 12.078], [0.621, 7.326, 6.028], [3.992, 5.509, 9.444], [6.65, 1.715, 11.843], [5.244, 9.533, 9.907], [6.738, 9.322, 10.555], [2.228, 7.192, 5.817], [0.087, 8.901, 11.44], [4.264, 2.882, 5.979], [7.805, 0.562, 6.033], [8.265, 0.832, 7.578], [0.171, 1.246, 11.16], [5.57, 2.398, 9.659], [6.607, 4.738, 9.159], [6.435, 10.212, 6.028], [4.238, 3.925, 7.236], [1.626, 6.498, 11.582], [4.31, 6.599, 7.116], [1.288, 6.554, 9.974], [3.308, 7.849, 6.826], [2.665, 1.639, 12.712], [1.14, 7.79, 8.898], [10.034, 0.879, 9.708], [7.058, 3.302, 5.716], [8.028, 8.448, 10.14], [3.263, 6.459, 11.75], [5.545, 3.432, 5.099], [0.199, 7.421, 7.612], [9.795, 2.583, 11.561], [1.765, 7.233, 20.083], [4.412, 8.998, 18.322], [4.224, 3.764, 22.38], [0.343, 3.766, 23.854], [5.819, 9.059, 19.787], [0.605, 9.044, 19.701], [5.64, 5.518, 21.897], [3.11, 5.513, 22.092], [2.784, 0.262, 23.902], [9.778, 8.828, 18.242], [6.888, 2.013, 23.48], [0.616, 5.482, 19.779], [8.362, 5.514, 22.092], [6.889, 9.012, 23.48], [10.432, 10.395, 12.071], [5.648, 0.369, 13.822], [9.738, 3.806, 20.238], [8.034, 7.262, 23.904], [5.593, 3.766, 23.852], [5.637, 2.016, 21.895], [3.097, 0.059, 17.858], [1.639, 9.011, 23.482], [7.262, 5.472, 18.25], [4.081, 1.92, 18.266], [1.639, 5.512, 23.483], [4.226, 7.264, 22.381], [8.481, 3.548, 16.282], [6.484, 5.166, 14.593], [1.639, 2.013, 23.48], [0.343, 0.266, 23.854], [6.954, 7.262, 20.01], [9.476, 3.764, 22.38], [9.475, 7.265, 22.38], [0.342, 7.268, 23.856], [0.388, 2.017, 21.897], [6.832, 2.502, 17.971], [6.969, 0.382, 19.664], [7.415, 7.034, 14.911], [3.351, 3.862, 18.196], [3.111, 9.012, 22.092], [9.73, 7.206, 20.223], [8.432, 3.812, 18.478], [8.034, 0.262, 23.903], [4.421, 5.642, 18.446], [5.934, 5.459, 19.81], [8.537, 7.133, 16.448], [2.784, 7.26, 23.905], [3.11, 2.015, 22.091], [1.929, 5.778, 17.943], [8.361, 9.014, 22.092], [3.267, 7.321, 18.73], [2.785, 3.763, 23.906], [4.482, 7.358, 20.327], [9.475, 0.264, 22.379], [1.763, 3.718, 19.594], [5.645, 2.04, 19.718], [4.572, 0.262, 20.295], [4.224, 0.264, 22.379], [5.592, 0.268, 23.853], [0.39, 5.518, 21.898], [8.361, 2.015, 22.09], [5.592, 7.267, 23.856], [8.419, 7.186, 18.522], [0.389, 9.017, 21.896], [4.042, 10.462, 16.044], [1.489, 0.435, 16.521], [6.89, 5.512, 23.482], [5.64, 9.017, 21.897], [1.744, 0.422, 19.402], [7.18, 8.871, 18.163], [8.035, 3.762, 23.905], [0.522, 2.007, 19.781], [4.351, 4.204, 16.33], [1.93, 8.743, 18.038], [9.89, 4.643, 13.584], [5.365, 7.346, 15.364], [7.564, 0.196, 13.095], [9.836, 5.507, 18.215], [0.857, 6.656, 16.378], [4.459, 5.542, 14.855], [8.225, 1.733, 14.256], [1.881, 2.458, 13.889], [6.855, 2.463, 15.799], [8.304, 0.088, 18.069], [0.577, 4.92, 15.223], [1.948, 3.141, 16.943], [1.054, 7.89, 12.248], [7.414, 8.798, 14.06], [0.734, 2.121, 15.834], [9.844, 0.256, 20.251], [8.968, 6.365, 13.67], [2.909, 0.121, 13.245], [7.233, 0.475, 16.338], [7.026, 3.694, 20.059], [9.918, 2.243, 18.133], [4.261, 9.491, 14.376]]}, "structure_after_r2SCAN": {"cell_angstrom": [10.5, 10.5, 29.0], "elements": "O Si Si O O Si Si O O Si O O Si O O O O O Si O O O O O O O O O Si O O Si O O O Si Si O O O Si O O O Si O O Si O O Si Si Si O Si O O O O Si O O Si Si Si O Si Si O O O O O O Hf O Hf Hf O O O O Hf Hf O Hf O O O O O O Hf Hf O O Hf Hf O O Hf O O Hf Hf O O O O Hf Hf O O Hf O O Hf O O O O O Hf O O Hf O Hf O Hf O O O O Hf O O O Hf O O O O Hf O O Po O Po O Po Po O O Po Po O O O O Po O O O O O O Po", "tags": "011101000001011010001111010101010000000011110111101000111001010111011001112211222121221112221211221122122221111211211122121212111222221211221121111111111111111111111111", "positions_angstrom": [[0.079, 10.281, 7.447], [9.493, 3.56, 10.334], [7.262, 5.622, 10.386], [0.478, 3.746, 9.593], [1.404, 2.57, 7.243], [6.89, 3.195, 8.866], [5.028, 10.358, 6.811], [2.867, 2.865, 5.133], [10.083, 4.404, 7.466], [9.795, 4.608, 5.855], [2.537, 8.238, 8.215], [8.395, 2.868, 9.375], [1.362, 2.436, 5.621], [9.088, 8.589, 11.424], [4.643, 0.2, 10.773], [9.0, 10.304, 5.288], [7.87, 6.964, 9.78], [5.268, 10.115, 8.39], [1.043, 3.939, 8.043], [8.203, 4.44, 5.504], [8.654, 9.184, 8.888], [5.905, 6.04, 11.24], [1.877, 1.681, 11.309], [0.674, 8.984, 9.885], [4.459, 1.349, 6.507], [2.91, 7.326, 15.111], [0.972, 0.906, 5.231], [4.488, 8.047, 10.104], [0.024, 10.211, 5.809], [0.758, 5.298, 12.239], [4.045, 9.175, 6.278], [5.39, 1.643, 11.02], [6.815, 3.069, 7.287], [0.403, 8.743, 5.288], [2.076, 5.134, 7.648], [9.358, 0.05, 8.499], [3.682, 5.298, 7.87], [0.218, 3.483, 5.094], [10.279, 6.094, 5.405], [7.656, 1.917, 5.168], [4.436, 6.495, 10.62], [4.898, 4.45, 19.884], [8.592, 4.813, 11.012], [4.287, 2.454, 11.904], [0.621, 7.326, 6.028], [4.02, 5.476, 9.433], [6.888, 1.431, 11.575], [5.228, 9.487, 9.894], [6.688, 9.212, 10.536], [2.228, 7.192, 5.817], [0.164, 8.961, 11.439], [4.264, 2.882, 5.979], [7.805, 0.562, 6.033], [8.265, 0.832, 7.578], [0.331, 1.276, 11.113], [5.697, 2.385, 9.59], [6.695, 4.769, 9.164], [6.435, 10.212, 6.028], [4.238, 3.925, 7.236], [1.604, 6.474, 11.57], [4.31, 6.599, 7.116], [1.31, 6.553, 9.95], [3.308, 7.849, 6.826], [2.916, 1.848, 12.608], [1.144, 7.784, 8.894], [10.111, 0.867, 9.699], [7.058, 3.302, 5.716], [8.061, 8.488, 10.194], [3.248, 6.374, 11.741], [5.545, 3.432, 5.099], [0.199, 7.421, 7.612], [9.889, 2.547, 11.565], [2.186, 7.906, 19.847], [4.912, 9.568, 18.06], [4.629, 4.458, 22.078], [0.747, 4.461, 23.553], [6.292, 9.721, 19.506], [1.036, 9.743, 19.436], [6.044, 6.213, 21.596], [3.515, 6.208, 21.79], [3.189, 0.956, 23.601], [10.202, 9.584, 17.945], [7.293, 2.707, 23.179], [1.008, 6.204, 19.479], [8.766, 6.208, 21.791], [7.294, 9.706, 23.179], [10.67, 10.454, 12.072], [5.938, 1.244, 13.979], [10.14, 4.51, 19.925], [8.438, 7.956, 23.603], [5.998, 4.461, 23.551], [6.042, 2.711, 21.593], [3.669, 0.755, 17.921], [2.044, 9.705, 23.18], [7.655, 6.178, 17.959], [4.62, 2.683, 18.012], [2.043, 6.207, 23.181], [4.63, 7.958, 22.08], [8.729, 4.379, 15.949], [6.814, 5.716, 14.178], [2.043, 2.707, 23.179], [0.748, 0.96, 23.552], [7.4, 7.965, 19.71], [9.881, 4.458, 22.079], [9.88, 7.959, 22.079], [0.747, 7.962, 23.555], [0.793, 2.712, 21.595], [7.489, 2.888, 17.754], [7.409, 1.028, 19.524], [7.578, 7.621, 14.719], [3.807, 4.545, 17.939], [3.516, 9.707, 21.791], [10.15, 7.9, 19.892], [8.859, 4.525, 18.172], [8.439, 0.956, 23.602], [4.8, 6.315, 18.152], [6.319, 6.176, 19.516], [8.82, 7.894, 16.149], [3.188, 7.954, 23.603], [3.515, 2.709, 21.79], [2.262, 6.538, 17.67], [8.765, 9.708, 21.791], [3.662, 8.001, 18.466], [3.19, 4.457, 23.604], [4.921, 7.988, 20.035], [9.879, 0.958, 22.078], [2.166, 4.388, 19.241], [6.144, 2.721, 19.459], [4.905, 0.925, 19.887], [4.629, 0.958, 22.078], [5.997, 0.962, 23.552], [0.795, 6.212, 21.596], [8.766, 2.709, 21.789], [5.997, 7.961, 23.554], [8.814, 7.92, 18.196], [0.794, 9.711, 21.595], [4.531, 11.14, 16.061], [2.074, 1.384, 16.677], [7.294, 6.207, 23.18], [6.044, 9.711, 21.596], [2.169, 1.122, 19.367], [7.607, 9.652, 17.85], [8.44, 4.457, 23.603], [0.942, 2.715, 19.499], [5.053, 4.737, 16.179], [2.415, 9.529, 17.907], [9.666, 5.047, 13.667], [5.596, 7.626, 15.45], [7.827, 0.926, 13.338], [10.222, 6.208, 17.891], [1.15, 7.146, 16.02], [4.795, 5.979, 14.662], [8.002, 3.042, 13.649], [2.266, 2.809, 13.738], [7.147, 3.169, 15.56], [8.808, 0.861, 17.878], [0.65, 5.408, 15.036], [2.516, 4.141, 16.405], [1.115, 7.916, 12.212], [7.062, 9.35, 13.876], [1.271, 2.839, 15.673], [10.175, 0.978, 19.883], [9.155, 6.941, 13.562], [3.231, 0.402, 13.285], [8.22, 1.302, 15.636], [7.432, 4.394, 19.707], [10.397, 3.001, 17.792], [4.788, 10.114, 14.432]]}, "run_times": ["melt and quench of 2 cells with the learned potential PET-MAD, 64 runs (168 atoms): 2,073 to 5,626 s each on 4 vCPUs (AMD EPYC, Intel Xeon).", "r²SCAN relaxation, 128 runs (168 atoms): 518 to 2,267 s each on 16 vCPUs (AMD EPYC, Intel Xeon).", "HSE06 single point, 4 runs (168 atoms): 678 to 897 s each on 16 vCPUs (AMD EPYC)."]}